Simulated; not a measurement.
{"material": "WTeSe on BiOBr", "family": "stacked monolayers of unlike semiconductors", "design": {"first": "BiOBr", "second": "WTeSe"}, "what": "The band offsets of one monolayer on another. The barrier for an electron is the second sheet's conduction edge less the first's, and for a hole the first's valence edge less the second's. Where a sheet's two faces are of different elements, the one named last faces the other sheet. A polar sheet's free structure may be given either way up. No sheet's stability was tested. Structures are Cartesian, in Å.", "method": "Each free sheet is relaxed in r²SCAN+rVV10 within its structure type, after a rough relaxation in PBEsol. Its band edges against the vacuum are HSE06's, with r²SCAN's shift by spin–orbit coupling. A slightly strained common cell, relaxed in r²SCAN+rVV10, adds the dipole that joining makes. It stands for a twisted or incommensurate stack, on which the spacing and binding depend. The sheets' mixing of states and screening of each other are left out, as are excitons, and an alloy is one ordered cell. All is in VASP, without spin polarisation.", "check_against_measurements": {"summary": "No barrier for electrons was scored against a measurement in this family. Five between dichalcogenides of Mo, W or Pt were missed by 0.07 eV on average (Baranowski 2017, Li 2021, Catanzaro 2023, Zhao 2024, Zhang 2025). The one that was found for another sheet, from MoS₂ into BN, is converted from two measurements for holes that disagree (Xing 2020, Huberich 2026), and the calculation is 1.3 eV under their mean. The barrier for holes failed its check, mostly through doubtful measurements that it missed by up to 2.8 eV, as from WSe₂ into SnS₂ (Zribi 2019). It was 0.4 to 0.5 eV too small into BN from three dichalcogenides (Ulstrup 2019, Sushko 2020, Magorrian 2022), and 0.4 too large from MoSe₂ into PbI₂ (Xiao 2020). From WS₂ into GaS it is 0.97 eV, against 0.58 for stoichiometric GaS and 0.92 for a sulphur-poor film (Lu 2021). The least change below is a guess from those misses. No binding energy was checked.", "properties": {"barrier for electrons": {"bar": "unchecked", "least_change_taken_as_resolved": "0.6 eV"}}, "failed": {"barrier for holes": "an error in a change of 1.12 eV, against a bar of 0.35 and 1.07 for predicting no change, mostly through three doubtful measurements among nine"}}, "first": {"name": "BiOBr", "formula": "BiOBr", "structure_type": "square, like PbFCl", "edges_against_the_facing_vacuum_eV": {"r2SCAN": {"valence": -7.564, "conduction": -4.671}, "HSE06": {"valence": -7.965, "conduction": -4.554}, "HSE06_with_spin_orbit_shift": {"valence": -7.905, "conduction": -4.822}}, "edges_in_this_cell's_zone": ["0.43 Å⁻¹ from Γ", "Γ"], "gap_eV": 3.083, "least_direct_gap_eV": 3.576, "vacuum_rise_from_far_to_facing_side_eV": 0.0, "before_relaxing": {"symbols": ["Br", "Bi", "O", "O", "Bi", "Br"], "cell": [[3.876, 0.0, 0.0], [0.0, 3.876, 0.0], [0.0, 0.0, 19.5568]], "positions": [[0.0, 1.938, 7.0], [1.938, 0.0, 8.57], [0.0, 0.0, 9.7784], [1.938, 1.938, 9.7784], [0.0, 1.938, 10.9868], [1.938, 0.0, 12.5568]]}, "relaxed": {"symbols": ["Br", "Bi", "O", "O", "Bi", "Br"], "cell": [[3.898325, 0.0, 0.0], [0.0, 3.898325, 0.0], [0.0, 0.0, 19.696938]], "positions": [[0.0, 1.949162, 7.0], [1.949162, 0.0, 8.593389], [0.0, 0.0, 9.848469], [1.949162, 1.949162, 9.848469], [0.0, 1.949162, 11.103549], [1.949162, 0.0, 12.696938]]}}, "second": {"name": "WTeSe", "formula": "WTeSe", "structure_type": "trigonal prisms, like MoS₂", "edges_against_the_facing_vacuum_eV": {"r2SCAN": {"valence": -5.487, "conduction": -4.011}, "HSE06": {"valence": -5.675, "conduction": -3.876}, "HSE06_with_spin_orbit_shift": {"valence": -5.42, "conduction": -3.926}}, "edges_in_this_cell's_zone": ["K", "K"], "gap_eV": 1.493, "least_direct_gap_eV": 1.493, "vacuum_rise_from_far_to_facing_side_eV": 0.772, "before_relaxing": {"symbols": ["Se", "W", "Te"], "cell": [[3.3667, 0.0, 0.0], [-1.68335, 2.915648, 0.0], [0.0, 0.0, 17.626594]], "positions": [[-0.0, 1.943765, 7.0], [0.0, 0.0, 8.681272], [-0.0, 1.943765, 10.626594]]}, "relaxed": {"symbols": ["Se", "W", "Te"], "cell": [[3.420132, 0.0, 0.0], [-1.710066, 2.961921, 0.0], [0.0, 0.0, 17.471381]], "positions": [[-0.0, 1.974614, 7.0], [-0.0, 0.0, 8.614194], [-0.0, 1.974614, 10.471381]]}}, "alignment": "type II, with electrons in BiOBr and holes in WTeSe, 0.56 eV apart", "barriers_from_first_into_second_eV": {"electron": 0.931, "hole": -2.521}, "stack": {"principal_strains": [[0.0097, -0.0095], [0.0098, -0.0095]], "spacing_A": 3.484, "rigid_binding_meV_per_A2": 13.86, "rise_of_second_sheet_by_the_dipole_eV": 0.036, "before_relaxing": {"symbols": ["Br", "Bi", "O", "O", "Bi", "Br", "Br", "Bi", "O", "O", "Bi", "Br", "Br", "Bi", "O", "O", "Bi", "Br", "Br", "Bi", "O", "O", "Bi", "Br", "Br", "Bi", "O", "O", "Bi", "Br", "Br", "Bi", "O", "O", "Bi", "Br", "Br", "Bi", "O", "O", "Bi", "Br", "Br", "Bi", "O", "O", "Bi", "Br", "Br", "Bi", "O", "O", "Bi", "Br", "Br", "Bi", "O", "O", "Bi", "Br", "Se", "W", "Te", "Se", "W", "Te", "Se", "W", "Te", "Se", "W", "Te", "Se", "W", "Te", "Se", "W", "Te", "Se", "W", "Te", "Se", "W", "Te", "Se", "W", "Te", "Se", "W", "Te", "Se", "W", "Te", "Se", "W", "Te", "Se", "W", "Te", "Se", "W", "Te", "Se", "W", "Te"], "cell": [[12.329524, 0.0, 0.0], [-0.237181, 12.327242, 0.0], [0.0, 0.0, 26.480319]], "positions": [[5.346681, 10.478156, 7.0], [2.904495, 9.245432, 8.593389], [3.485394, 11.094518, 9.848469], [4.765783, 8.62907, 9.848469], [5.346681, 10.478156, 11.103549], [2.904495, 9.245432, 12.696938], [9.069257, 9.245432, 7.0], [6.627071, 8.012708, 8.593389], [7.20797, 9.861794, 9.848469], [8.488358, 7.396346, 9.848469], [9.069257, 9.245432, 11.103549], [6.627071, 8.012708, 12.696938], [0.462308, 8.012707, 7.0], [10.349646, 6.779984, 8.593389], [10.930545, 8.629069, 9.848469], [-0.118591, 6.163622, 9.848469], [0.462308, 8.012707, 11.103549], [10.349646, 6.779984, 12.696938], [4.184883, 6.779983, 7.0], [1.742697, 5.547259, 8.593389], [2.323596, 7.396345, 9.848469], [3.603984, 4.930897, 9.848469], [4.184883, 6.779983, 11.103549], [1.742697, 5.547259, 12.696938], [7.907459, 5.547259, 7.0], [5.465273, 4.314535, 8.593389], [6.046171, 6.163621, 9.848469], [7.32656, 3.698173, 9.848469], [7.907459, 5.547259, 11.103549], [5.465273, 4.314535, 12.696938], [11.630034, 4.314535, 7.0], [9.187848, 3.081811, 8.593389], [9.768747, 4.930897, 9.848469], [11.049135, 2.465449, 9.848469], [11.630034, 4.314535, 11.103549], [9.187848, 3.081811, 12.696938], [3.023085, 3.081811, 7.0], [0.580899, 1.849087, 8.593389], [1.161798, 3.698173, 9.848469], [2.442186, 1.232725, 9.848469], [3.023085, 3.081811, 11.103549], [0.580899, 1.849087, 12.696938], [6.74566, 1.849086, 7.0], [4.303474, 0.616363, 8.593389], [4.884373, 2.465448, 9.848469], [6.164762, 1e-06, 9.848469], [6.74566, 1.849086, 11.103549], [4.303474, 0.616363, 12.696938], [10.468236, 0.616362, 7.0], [7.788869, 11.71088, 8.593389], [8.606949, 1.232724, 9.848469], [9.650156, 11.094518, 9.848469], [10.468236, 0.616362, 11.103549], [7.788869, 11.71088, 12.696938], [1.624106, 11.71088, 7.0], [11.511444, 10.478156, 8.593389], [0.0, 0.0, 9.848469], [1.043207, 9.861794, 9.848469], [1.624106, 11.71088, 11.103549], [11.511444, 10.478156, 12.696938], [9.47279, 8.114223, 16.008938], [9.983874, 10.031794, 17.623132], [9.47279, 8.114223, 19.480319], [10.358007, 4.826958, 16.008938], [10.869091, 6.744529, 17.623132], [10.358007, 4.826958, 19.480319], [11.243223, 1.539694, 16.008938], [11.754307, 3.457265, 17.623132], [11.243223, 1.539694, 19.480319], [6.169105, 8.936039, 16.008938], [6.680189, 10.85361, 17.623132], [6.169105, 8.936039, 19.480319], [7.054322, 5.648774, 16.008938], [7.565406, 7.566345, 17.623132], [7.054322, 5.648774, 19.480319], [7.939538, 2.36151, 16.008938], [8.450622, 4.279081, 17.623132], [7.939538, 2.36151, 19.480319], [8.587574, 11.401487, 16.008938], [9.335839, 0.991816, 17.623132], [8.587574, 11.401487, 19.480319], [2.86542, 9.757855, 16.008938], [3.376504, 11.675426, 17.623132], [2.86542, 9.757855, 19.480319], [3.750637, 6.47059, 16.008938], [4.261721, 8.388161, 17.623132], [3.750637, 6.47059, 19.480319], [4.635853, 3.183326, 16.008938], [5.146937, 5.100897, 17.623132], [4.635853, 3.183326, 19.480319], [5.283889, 12.223303, 16.008938], [6.032154, 1.813632, 17.623132], [5.283889, 12.223303, 19.480319], [0.446952, 7.292406, 16.008938], [0.958036, 9.209977, 17.623132], [0.446952, 7.292406, 19.480319], [1.332168, 4.005142, 16.008938], [1.843252, 5.922713, 17.623132], [1.332168, 4.005142, 19.480319], [2.217385, 0.717877, 16.008938], [2.728469, 2.635448, 17.623132], [2.217385, 0.717877, 19.480319], [11.891259, 10.579671, 16.008938], [0.31, 0.17, 17.623132], [11.891259, 10.579671, 19.480319]]}, "relaxed": {"symbols": ["Br", "Bi", "O", "O", "Bi", "Br", "Br", "Bi", "O", "O", "Bi", "Br", "Br", "Bi", "O", "O", "Bi", "Br", "Br", "Bi", "O", "O", "Bi", "Br", "Br", "Bi", "O", "O", "Bi", "Br", "Br", "Bi", "O", "O", "Bi", "Br", "Br", "Bi", "O", "O", "Bi", "Br", "Br", "Bi", "O", "O", "Bi", "Br", "Br", "Bi", "O", "O", "Bi", "Br", "Br", "Bi", "O", "O", "Bi", "Br", "Se", "W", "Te", "Se", "W", "Te", "Se", "W", "Te", "Se", "W", "Te", "Se", "W", "Te", "Se", "W", "Te", "Se", "W", "Te", "Se", "W", "Te", "Se", "W", "Te", "Se", "W", "Te", "Se", "W", "Te", "Se", "W", "Te", "Se", "W", "Te", "Se", "W", "Te", "Se", "W", "Te"], "cell": [[12.329524, 0.0, 0.0], [-0.237181, 12.327242, 0.0], [0.0, 0.0, 26.65442]], "positions": [[5.34655, 10.47759, 7.000214], [2.904224, 9.244932, 8.598123], [3.485753, 11.095214, 9.85842], [4.766421, 8.629233, 9.844043], [5.348281, 10.478755, 11.106262], [2.904865, 9.236878, 12.681213], [9.069137, 9.245959, 7.001649], [6.626422, 8.01195, 8.597963], [7.207454, 9.862493, 9.858709], [8.48854, 7.396838, 9.843167], [9.070982, 9.243596, 11.10734], [6.632547, 8.00434, 12.6926], [0.462583, 8.013829, 7.000084], [10.349925, 6.779088, 8.597817], [10.929475, 8.627922, 9.858175], [12.211223, 6.163783, 9.844173], [0.462983, 8.01017, 11.108608], [10.352983, 6.777165, 12.70222], [4.185094, 6.779975, 7.000421], [1.742303, 5.547263, 8.597974], [2.322896, 7.395909, 9.85721], [3.60475, 4.930494, 9.843416], [4.184074, 6.778784, 11.109745], [1.744391, 5.551085, 12.702645], [7.90736, 5.547191, 7.000356], [5.465559, 4.315153, 8.598102], [6.046866, 6.163275, 9.858498], [7.326989, 3.697454, 9.844747], [7.905086, 5.548814, 11.110772], [5.468412, 4.318948, 12.69996], [11.630011, 4.313534, 7.0], [9.187644, 3.082788, 8.59763], [9.770199, 4.930209, 9.858257], [11.04912, 2.464847, 9.845214], [11.628165, 4.315546, 11.111015], [9.193803, 3.084831, 12.701924], [3.023303, 3.081415, 7.001571], [0.580662, 1.849906, 8.597362], [1.162438, 3.698374, 9.859313], [2.441108, 1.232662, 9.844094], [3.022455, 3.081752, 11.110108], [0.584063, 1.851661, 12.704544], [6.745848, 1.849741, 7.000074], [4.304353, 0.61652, 8.597363], [4.884045, 2.464788, 9.859441], [6.163795, 0.000302, 9.844371], [6.746011, 1.84891, 11.108625], [4.297634, 0.620181, 12.700963], [10.468362, 0.616228, 7.0006], [7.788929, 11.710962, 8.597841], [8.606323, 1.233656, 9.858586], [9.650046, 11.094883, 9.84309], [10.469199, 0.61719, 11.106781], [7.77818, 11.715267, 12.68897], [1.623876, 11.710996, 7.000617], [11.511846, 10.477876, 8.598288], [0.000139, 0.00117, 9.859691], [1.04347, 9.861967, 9.844036], [1.624872, 11.713246, 11.105926], [11.50339, 10.475802, 12.679033], [9.467938, 8.122836, 16.175669], [9.988873, 10.026908, 17.799405], [9.470204, 8.113568, 19.648819], [10.356797, 4.827916, 16.173557], [10.871911, 6.741285, 17.787316], [10.356327, 4.829298, 19.647111], [11.237033, 1.539674, 16.175855], [11.757036, 3.453694, 17.790937], [11.240679, 1.542912, 19.64978], [6.163821, 8.945935, 16.184249], [6.686935, 10.851039, 17.798351], [6.167508, 8.936586, 19.651377], [7.054341, 5.651114, 16.171123], [7.567713, 7.564246, 17.789973], [7.052287, 5.649836, 19.644921], [7.932539, 2.359773, 16.177742], [8.455518, 4.274058, 17.788302], [7.937546, 2.364334, 19.648936], [8.592906, 11.400627, 16.188078], [9.338838, 0.986808, 17.794537], [8.58701, 11.403998, 19.65442], [2.863216, 9.767067, 16.194155], [3.382976, 11.675529, 17.796757], [2.864922, 9.759507, 19.652909], [3.749679, 6.4736, 16.168481], [4.265526, 8.383056, 17.794608], [3.74804, 6.470285, 19.64681], [4.629288, 3.18014, 16.178879], [5.149408, 5.096463, 17.786813], [4.633813, 3.185877, 19.649035], [5.287336, 12.221705, 16.180259], [6.034391, 1.808323, 17.79394], [5.282738, 12.225946, 19.652927], [0.444864, 7.296487, 16.169677], [0.963342, 9.203414, 17.798479], [0.444474, 7.291274, 19.647442], [1.328151, 4.003367, 16.177126], [1.846577, 5.919389, 17.786117], [1.330449, 4.007958, 19.647974], [2.215001, 0.716648, 16.175095], [2.730251, 2.629584, 17.792652], [2.215335, 0.720028, 19.65114], [11.894047, 10.582724, 16.195855], [0.314421, 0.170182, 17.795363], [11.890681, 10.582152, 19.653431]]}}, "run_times": ["r²SCAN+rVV10 relaxation of a free sheet in VASP, on 8×8 k-points (6 atoms): 520 s on 16 vCPUs (AMD EPYC).", "r²SCAN and HSE06 bands of a free sheet in VASP, on 12×12 k-points (6 atoms): 623 s on 16 vCPUs (Intel Xeon).", "r²SCAN bands of a free sheet with spin–orbit coupling in VASP, on 24×24 k-points (6 atoms): 733 s on 16 vCPUs (AMD EPYC).", "r²SCAN+rVV10 relaxation of a free sheet in VASP, on 9×9 k-points (3 atoms): 325 s on 16 vCPUs (Intel Xeon).", "r²SCAN and HSE06 bands of a free sheet in VASP, on 18×18 k-points (3 atoms): 241 s on 16 vCPUs (Intel Xeon).", "r²SCAN bands of a free sheet with spin–orbit coupling in VASP, on 36×36 k-points (3 atoms): 333 s on 16 vCPUs (AMD EPYC).", "r²SCAN+rVV10 search for the stack's spacing in VASP, on 2×2 k-points (105 atoms): 3,034 s on 60 vCPUs (AMD EPYC).", "r²SCAN+rVV10 relaxation of the stack in VASP, on 2×2 k-points (105 atoms): 3,012 s on 60 vCPUs (AMD EPYC).", "r²SCAN+rVV10 energy and dipole of the stack in VASP, on 2×2 k-points (105 atoms): 2,321 s on 60 vCPUs (Intel Xeon).", "r²SCAN+rVV10 energy and dipole of the stack's lower sheet in VASP, on 2×2 k-points (60 atoms): 867 s on 60 vCPUs (AMD EPYC).", "r²SCAN+rVV10 energy and dipole of the stack's upper sheet in VASP, on 2×2 k-points (45 atoms): 309 s on 60 vCPUs (Intel Xeon)."]}